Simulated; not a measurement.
{"material": "amorphous Ga₂₀Ge₁₈S₅₀Se₁₂", "nominal_atomic_percent": {"Ga": 20.0, "Ge": 18.0, "S": 50.0, "Se": 12.0}, "how_its_cells_were_made": "A learned potential (a NEP) cooled 6 melts of about 100 atoms (starting temperature 1200 K) at 0.7 K/ps, under 0.3 GPa, and another, PET-MAD, annealed them. VASP, in r²SCAN+rVV10 without spin, then relaxed each glass's atoms and volume at 0 K. The melts were cooled under a load, which was chosen to bring six trial glasses near their measured densities. So fast a quench leaves more disorder than a real glass has, and the composition may really crystallise or unmix.", "cell": "Number 5 of 6. One cell's values scatter about the glass's.", "atoms_in_the_cell": {"Ga": 20, "Ge": 18, "S": 50, "Se": 12}, "structure": {"method": "A learned potential's quench, last relaxed in r²SCAN+rVV10 by our DFT code.", "cubic_cell_side_angstrom": 13.536, "positions_angstrom": {"Ga": [[0.93, 6.99, 6.69], [11.83, 9.18, 5.67], [0.01, 1.23, 8.75], [11.51, 13.4, 13.54], [4.44, 12.18, 11.9], [6.03, 1.72, 12.6], [2.13, 6.23, 9.93], [8.09, 12.38, 12.03], [6.68, 9.21, 6.76], [11.74, 3.22, 1.94], [10.35, 10.09, 12.18], [11.82, 5.46, 4.93], [5.57, 6.98, 2.29], [12.18, 7.61, 10.09], [8.8, 7.81, 4.46], [2.86, 9.17, 12.31], [3.77, 4.57, 12.85], [13.23, 9.69, 13.36], [2.11, 13.44, 5.14], [4.27, 9.41, 9.46]], "Ge": [[8.93, 11.47, 5.57], [0.87, 6.58, 13.27], [10.48, 0.92, 10.02], [9.09, 6.96, 12.22], [8.19, 1.07, 6.91], [1.83, 10.14, 6.24], [6.2, 12.86, 1.35], [5.91, 5.58, 4.95], [13.3, 0.83, 2.54], [0.23, 2.73, 12.72], [10.84, 3.36, 7.63], [6.29, 10.09, 3.37], [7.05, 4.96, 12.64], [1.68, 3.75, 6.26], [4.92, 2.52, 5.71], [3.34, 2.25, 10.37], [6.83, 6.02, 7.42], [2.55, 12.31, 8.75]], "S": [[0.58, 5.7, 4.83], [3.0, 7.2, 13.45], [4.92, 9.93, 11.67], [0.86, 11.03, 8.1], [9.0, 13.44, 8.68], [3.75, 2.19, 12.72], [0.93, 2.76, 10.55], [12.4, 13.32, 10.02], [12.43, 1.97, 6.93], [2.02, 0.72, 7.62], [0.15, 6.07, 11.17], [9.76, 0.64, 12.2], [4.52, 11.4, 8.42], [4.16, 12.5, 0.57], [11.05, 7.63, 4.17], [10.86, 11.01, 6.47], [8.44, 7.69, 6.69], [11.16, 5.45, 7.12], [9.62, 8.54, 0.07], [0.23, 2.88, 2.98], [4.1, 6.03, 3.66], [11.45, 11.17, 0.48], [1.69, 10.56, 0.05], [7.24, 11.34, 6.93], [2.51, 12.96, 10.88], [5.35, 8.94, 4.95], [5.92, 12.27, 3.48], [12.88, 7.64, 0.84], [7.85, 11.61, 0.57], [3.28, 11.55, 5.35], [1.08, 5.24, 8.17], [5.8, 9.04, 1.47], [11.07, 0.85, 2.06], [0.27, 12.79, 3.92], [2.83, 8.21, 6.75], [8.85, 3.16, 6.66], [8.97, 10.9, 10.66], [6.46, 3.41, 4.43], [9.06, 5.14, 0.01], [8.62, 10.05, 3.69], [5.52, 4.94, 0.77], [11.8, 3.59, 13.19], [7.56, 6.29, 3.33], [6.92, 6.9, 11.61], [2.24, 8.56, 10.1], [5.92, 8.11, 8.58], [6.24, 13.44, 11.14], [3.94, 4.2, 6.81], [8.98, 0.11, 5.02], [6.9, 3.28, 11.23]], "Se": [[12.48, 9.77, 11.04], [4.04, 4.98, 10.51], [1.6, 4.36, 0.46], [6.83, 1.58, 1.27], [12.76, 8.29, 7.78], [0.42, 0.45, 0.05], [3.3, 1.69, 4.17], [5.83, 1.01, 7.3], [0.35, 9.5, 4.54], [9.99, 6.77, 10.06], [10.65, 3.26, 9.98], [10.38, 4.25, 3.49]]}}, "density": {"method": "The volume that VASP's r²SCAN+rVV10 gave after the learned potential's quench.", "known_error": "It was about 4% under the measured density in 32 chalcogenide glasses and films.", "g_per_cm3": 3.52}, "thermal_conductivity": {"method": "Calculated by the harmonic theory of Allen and Feldman, in r²SCAN+rVV10 without spin, by our plane-wave PAW DFT code. That relaxed the cell's atoms again at its volume, to 0.003 eV/Å, and found its force constants by perturbation theory, at 420 eV and Γ. They were interpolated to 4×4×4 wavevectors, with the long-ranged forces of the Born charges. A mode's diffusivity sums its couplings to the others by the heat flux, and we gave that sum's delta function a Gaussian's standard deviation of 0.61 meV, which is four spacings of the lower half of the modes. The modes have Bose–Einstein statistics, and the structure is frozen at every temperature. Anharmonicity, the long free paths of sound waves, any electrons' heat and a film's interfaces are left out.", "known_error": "It usually reads low, and it failed its check on changes. For about 35 chalcogenide glasses and films at room temperature, it gave a median of about 0.75 of the measured value, and 0.6 to 1.15 for eight in ten. Most bulk selenides read about 0.7, as did Ge₂Sb₂Te₅, the best-measured film, while one laboratory's films and two Te-rich glasses mostly read high. It followed the changes among bulk Ge–Ga–Se glasses, but among like tellurides it did worse than assuming none. Other temperatures are unchecked, and many such glasses soften or crystallise below 600 K.", "at_300_k_w_per_m_k": 0.239, "along_x_y_and_z_at_300_k_w_per_m_k": [0.239, 0.288, 0.188], "by_temperature_w_per_m_k": {"100 K": 0.191, "150 K": 0.215, "200 K": 0.227, "250 K": 0.234, "300 K": 0.239, "400 K": 0.243, "500 K": 0.245, "600 K": 0.247}}, "dielectric_response": {"method": "Perturbation theory in r²SCAN+rVV10 by our DFT code, on one shifted k-point, with the ions' part from the harmonic modes at Γ. One soft mode can dominate that part in a cell.", "known_error": "These weren't checked against measurements, and defect levels in a quenched cell's gap can inflate them. In 99 chalcogenide cells the electronic constant was a median 6% above that of a method in VASP, and the static one 9%.", "electronic_dielectric_constant": 5.68, "static_dielectric_constant": 11.2, "mean_born_charges_e": {"Ga": 2.57, "Ge": 2.61, "S": -1.64, "Se": -1.37}}, "run_times": ["r²SCAN+rVV10 relaxation, perturbation theory with a field and Allen–Feldman sums in our DFT code (100 atoms): 1,591 s on 16 vCPUs (AMD EPYC)."]}